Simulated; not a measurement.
{"formula": "SrCaMgAsP", "space_group": "Cmc2_1", "property": "piezoelectric response", "method": {"name": "r²SCAN+rVV10, from the Berry phases and stresses of strained cells, the Born charges and the vibrations at Γ, at 0 K, with the response to a field in r²SCAN", "program": "dft", "known_error": "In our tests of r²SCAN on three crystals like wurtzite, d₃₃ was 2 to 20% from the measured one, and a soft crystal's coefficients, or those whose electrons' and atoms' parts largely cancel, can be much further off."}, "notes": ["The coefficients are the independent ones of one domain, in Voigt's notation, with x along a and y in the plane of a and b. e is for a held strain, and d for a free crystal. Both change sign in the inverted crystal.", "The remaining notes are on the crystal's structure and ground state.", "The gap in r²SCAN+rVV10 is typically 20 to 30% too narrow, by our tests."], "values": {"largest_longitudinal_e_C_per_m2": 0.62, "largest_longitudinal_d_pC_per_N": 19.0, "largest_shear_d_pC_per_N": 26.3, "size_of_hydrostatic_d_pC_per_N": 6.3, "largest_longitudinal_g_mV_m_per_N": 124, "largest_thickness_coupling_k2_percent": 5.0, "largest_shear_thickness_coupling_k2_percent": 9.5, "largest_clamped_film_e31f_C_per_m2": 0.91, "largest_harvesting_figure_GPa": 5.8, "e_C_per_m2": {"e15": 0.03, "e24": 0.23, "e31": -0.14, "e32": 0.53, "e33": -0.62}, "d_pC_per_N": {"d15": 0.7, "d24": 7.6, "d31": -0.5, "d32": 13.2, "d33": -19.0}, "elastic_constants_GPa": {"C11": 114, "C12": 35.5, "C13": 29.1, "C22": 89.9, "C23": 33.4, "C33": 55.0, "C44": 30.3, "C55": 41.3, "C66": 45.8}}, "structure": {"cell": {"a": 4.305, "b": 16.632, "c": 7.163}, "sites": [["Sr", "4a", 0, 0.2038, 0], ["Ca", "4a", 0, 0.0328, 0.3295], ["Mg", "4a", 0, 0.4041, 0.1667], ["As", "4a", 0, 0.4405, 0.5368], ["P", "4a", 0, 0.168, 0.5753]], "relaxed_in": "r²SCAN+rVV10", "starting_structure": "a calculated one from the Open Quantum Materials Database"}, "ground_state": {"method": "r²SCAN+rVV10", "program": "dft", "energy_above_hull_meV_per_atom": 1, "magnetic_order": "none"}, "notes_on_the_results": {"notes": ["The longitudinal e is largest in size along c, at −0.62 C/m². Of that, −0.04 comes from the electrons with the atoms held, and −0.58 from the atoms' shifts, to which the vibration at 83 cm⁻¹ (63% Sr and 26% As, by kinetic energy) gives −0.39.", "A plate's most nearly longitudinal thickness vibration has a coupling k² of up to 5.0%, with the plate's normal along c. Along it, the static permittivity with the cell held is 15.2, and the stiffness against stretching is 55 GPa. A shear thickness vibration's k² is up to 9.5%, with the normal along (x, y, z) = (0.00, 0.51, 0.86). Its motion is along (x, y, z) = (0.00, 0.73, −0.68), with an e of 0.52 C/m² in size and a stiffness at zero field of 19.3 GPa. The static permittivity along that normal is 14.9.", "In a film that its substrate holds in the plane, the transverse coefficient e₃₁,f, which is the charge on its faces for a stretch in the plane, is up to 0.91 C/m² in size, with the film's normal along c. With that normal, e₃₁,f is +0.91 C/m² for a stretch along (x, y, z) = (0.00, 1.00, 0.00), against +0.18 for one across that. Of the +0.91, −0.02 comes from the electrons with the atoms held, and +0.93 from the atoms' shifts, to which the vibration at 83 cm⁻¹ (63% Sr and 26% As, by kinetic energy) gives +0.55. The harvesting figure e₃₁,f²/ε is up to 5.8 GPa, with the normal along c, where the film's relative permittivity is 16.0.", "In size, the largest longitudinal d is 19.0 pC/N, along c. The largest voltage coefficient g of a plate with electrodes on its faces, which is d over the free crystal's permittivity, both along its normal, is 124 mV m/N, along c. The largest shear coefficient of any cut is 26.3 pC/N in size, with the field along (x, y, z) = (0.00, 0.55, 0.84), and the shear in a plane that contains the field. The hydrostatic coefficient, which is the polarisation that an equal pressure on all sides gives, is 6.3 pC/N in size. For a field along the polar axis, in whichever sense gives the larger result, the least of the three principal strain coefficients is −13.2 pC/N."]}, "run_times": {"this_property": ["r²SCAN+rVV10 finite-difference Γ-point phonons with their ground state (10 atoms, 60 k-points): 76 s on 16 vCPUs (Intel Xeon).", "r²SCAN DFPT permittivity and Born charges with their ground state (10 atoms, 60 k-points, 270-point k-mesh for the density and further k-points of its own for the field's response): 59 s on 16 vCPUs (AMD EPYC).", "r²SCAN+rVV10 single point with Berry-phase polarisation, 7 runs (10 atoms, 320 k-points): 13 to 28 s each on 16 vCPUs, summing to 2.4 min.", "Together these used 74 vCPU-minutes."]}}